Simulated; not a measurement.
{"formula": "Ca2Ni3IrGe4", "space_group": "P-4m2", "property": "Bader charges", "method": {"name": "r²SCAN, with Bader's analysis of the density", "program": "our DFT code", "known_error": "In our tests on over 100 crystals, our DFT code's and VASP's mean charges of an element differed by 0.01 e in the median, and by about 0.3 e at most, in perchlorates, where our DFT code's match a calculation with all the electrons."}, "notes": ["Sites are numbered by element in the order of the structure's list, and are given only where an element's atoms differ by 0.05 e or more.", "A Bader charge is not an oxidation state: in a salt it's usually smaller, and in an alloy it also counts how the atoms share the space.", "Our own script averages the atoms' charges, and gives any maximum of the density on a bond between two like atoms of a non-metal or metalloid to those atoms.", "Electrons between the atoms, as in an electride, count as an atom's unless the density has a maximum there.", "The values leave out spin–orbit coupling."], "values": {"mean_charges_e": {"Ca": 1.4, "Ni": -0.4, "Ir": -1.01, "Ge": -0.15}, "charges_of_unlike_sites_e": {"Ni1": -0.1, "Ni2": -0.55, "Ge1": -0.18, "Ge2": -0.17, "Ge3": -0.12}, "mean_basin_volumes_Å3": {"Ca": 12.8, "Ni": 15.0, "Ir": 22.4, "Ge": 17.7}}, "structure": {"cell": {"a": 4.029, "c": 10.087}, "sites": [["Ca", "2g", 0, 0.5, 0.2574], ["Ni", "1a", 0, 0, 0], ["Ni", "2g", 0, 0.5, 0.6268], ["Ir", "1b", 0.5, 0.5, 0], ["Ge", "1c", 0.5, 0.5, 0.5], ["Ge", "1d", 0, 0, 0.5], ["Ge", "2g", 0, 0.5, 0.8621]], "relaxed_in": "r²SCAN", "starting_structure": "a calculated one from the Alexandria database"}, "ground_state": {"method": "r²SCAN", "program": "our DFT code", "energy_above_hull_meV_per_atom": 13, "magnetic_order": "none"}, "run_times": {"this_property": ["Our DFT code, r²SCAN single point with Bader charges (10 atoms, 576 k-points): 86 s on 4 vCPUs (Intel Xeon)."]}}